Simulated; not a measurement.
{"material": "amorphous W₆₄Y₃₆", "nominal_atomic_percent": {"W": 64.0, "Y": 36.0}, "how_its_cells_were_made": "The learned potential PET-MAD-S 1.6 cooled 6 melts of about 100 atoms (starting temperature 2500 to 2900 K) at 20 to 22 K/ps, with its pressure corrected to DFT's, to 45% of their starting temperature, and then to 300 K in a few ps. VASP, in r²SCAN at one k-point, without spin, then relaxed each glass's atoms and volume at 0 K. So fast a quench leaves more disorder than a real glass has, and the composition may really crystallise or unmix.", "caution": "Some of these results are doubtful; see the notes after them.", "cell": "Number 4 of 6. One cell's values scatter about the glass's.", "atoms_in_the_cell": {"W": 64, "Y": 36}, "structure": {"method": "A learned potential's quench, relaxed in r²SCAN by VASP.", "cubic_cell_side_angstrom": 12.906, "positions_angstrom": {"W": [[1.47, 10.38, 0.08], [9.89, 3.48, 8.08], [7.97, 7.54, 8.25], [7.33, 10.53, 12.73], [7.27, 0.65, 0.0], [0.02, 1.78, 1.01], [0.99, 10.4, 2.66], [2.13, 12.71, 0.98], [8.48, 3.06, 0.42], [12.78, 9.12, 5.28], [6.79, 5.09, 1.58], [4.89, 11.89, 12.68], [8.64, 6.69, 2.96], [9.28, 5.81, 0.63], [7.41, 5.02, 11.78], [11.14, 8.43, 3.28], [1.34, 5.46, 11.28], [5.74, 3.09, 12.64], [12.34, 2.91, 3.57], [6.88, 2.32, 2.31], [1.2, 2.97, 9.78], [9.38, 6.81, 10.73], [3.81, 10.77, 1.83], [11.79, 6.12, 12.52], [12.56, 7.92, 7.7], [11.54, 0.45, 5.13], [1.12, 5.4, 8.33], [0.99, 7.42, 3.65], [6.27, 6.95, 10.12], [11.58, 10.49, 7.34], [12.12, 11.92, 0.57], [9.21, 3.99, 3.07], [10.38, 6.22, 8.23], [7.43, 7.67, 12.51], [1.46, 7.87, 12.21], [2.68, 8.27, 1.63], [0.67, 11.63, 5.28], [11.33, 2.14, 9.85], [11.39, 10.99, 2.87], [2.92, 12.36, 3.67], [7.89, 9.24, 10.41], [6.52, 12.52, 2.13], [11.92, 4.84, 9.73], [10.3, 2.73, 5.15], [5.72, 4.26, 9.95], [12.37, 7.3, 10.22], [7.99, 4.89, 9.07], [10.35, 11.09, 5.25], [12.78, 8.17, 1.3], [9.38, 11.95, 0.45], [10.03, 4.13, 11.4], [11.29, 6.04, 2.38], [12.71, 3.4, 11.94], [3.33, 4.1, 10.52], [1.77, 6.98, 6.3], [11.08, 3.71, 1.17], [4.27, 3.67, 2.01], [1.6, 1.2, 5.13], [4.53, 1.08, 1.24], [10.59, 1.44, 12.34], [10.33, 8.85, 9.15], [2.2, 2.07, 2.63], [0.19, 0.2, 3.03], [2.64, 2.87, 12.84]], "Y": [[6.67, 7.86, 5.23], [0.58, 0.19, 8.07], [3.95, 12.53, 6.88], [2.16, 4.25, 4.84], [12.59, 3.03, 6.99], [5.29, 9.15, 8.03], [4.71, 1.7, 4.46], [0.59, 0.42, 11.31], [6.66, 2.38, 7.58], [4.06, 6.35, 3.47], [9.8, 8.28, 5.92], [4.68, 9.1, 11.92], [9.98, 0.98, 2.43], [12.77, 10.14, 10.36], [3.14, 2.88, 7.65], [4.32, 5.95, 12.72], [2.83, 7.43, 9.55], [8.07, 0.77, 4.92], [3.16, 9.35, 4.67], [5.96, 8.48, 2.02], [8.62, 5.11, 6.02], [4.2, 1.31, 10.66], [10.28, 9.02, 12.84], [8.54, 10.22, 2.89], [6.33, 11.84, 9.93], [6.32, 4.32, 4.35], [11.91, 5.76, 5.37], [10.04, 0.49, 7.67], [9.87, 11.76, 10.54], [4.93, 5.75, 7.35], [5.8, 11.2, 4.63], [2.92, 11.18, 10.38], [1.8, 9.97, 7.54], [8.22, 10.67, 7.46], [8.05, 2.04, 10.4], [1.22, 5.07, 1.57]]}}, "density": {"method": "The volume that VASP's r²SCAN gave after the learned potential's quench.", "known_error": "Against 31 measured amorphous metals it was 3% high on average, and its root-mean-square error in a change was 9%.", "g_per_cm3": 11.6}, "resistivity": {"method": "Calculated by the Kubo–Greenwood formula, in r²SCAN without spin, by our plane-wave PAW DFT code, at 500 eV on a shifted 3×3×3 mesh. The formula's delta function is broadened to a half-width of 0.1 eV at 1/e of its height. The conductivity is averaged over the axes. The structure is VASP's relaxed one, with no thermal motion, so the temperature enters only by the Fermi function. Spin–orbit coupling, localisation beyond the cell, and a real sample's impurities, voids and surfaces are left out.", "known_error": "It narrowly missed our bar on 93 measured amorphous metals with under 40% of Mn, Fe and Co. It was about 10% low on average, and the root-mean-square error of the logarithm was 26% (32% among films), against 53% for one constant. By a split made afterwards, the 71 that are based on transition metals give 21% against 28%, with 83% of clearly different pairs in the right order, where our bar is 85%. All ten that measure over 300 µΩ cm came out at 0.4 to 0.7 of that. Only one of the 93 held nitrogen, and none was a boride or phosphide of an early transition metal.", "cautions": ["Some of these results are doubtful; see the notes after them."], "at_300_k_microohm_cm": 185.0, "at_other_broadenings_microohm_cm": {"0.05 eV": 191.0, "0.2 eV": 176.0, "0.4 eV": 168.0}, "notes_on_the_results": {"cautions": ["In this cell, the program found no broadening at which the conductivity is level at 300 K.", "Among the checked alloys that were calculated at 100 to 200 µΩ cm, one constant did as well as this method (22%), so a small difference from another such alloy may not be real."]}}, "density_of_states": {"method": "Our sums over the same levels, in r²SCAN without spin, by our plane-wave PAW DFT code, each broadened by exp(−x²/s²) with s = 0.15 eV, and counting both spins.", "known_error": "It wasn't checked against measurements. A measured Sommerfeld coefficient is larger than the bare one, by the electrons' coupling to vibrations and spins.", "at_the_fermi_level_per_ev_and_atom": 0.91}, "notes_on_the_results": {"caution": ["Some or all of this alloy's cells have partly unmixed, into domains about as wide as a cell. So the values can depend on the cell's size, and needn't be a uniform glass's."]}, "run_times": ["r²SCAN ground state and Kubo–Greenwood sums in our DFT code (100 atoms): 373 s on 16 vCPUs (AMD EPYC)."]}